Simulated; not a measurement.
{"material": "amorphous SiO₂/largely crystalline HfO₂ with an oxide layer of 50% Al and 50% Ca, at 3.6×10¹⁴ cations/cm²", "family": "thinner and thicker dipole layers between amorphous silica and largely crystalline hafnia", "design": {"dopant": "Al", "codopant": "Ca", "share": 50, "cations": 4}, "added_cations_1e14_per_cm2": {"Al": 1.81, "Ca": 1.81}, "method": "Learned potentials made this structure. NEP89 quenched the two films, and PET-MAD relaxed them, and then, with every mass set to 25 u, melted the middle of the stack at 5000 K, held it at 3200 K for 4.5 ps, cooled it to 1400 K in 9 ps and then to 100 K, and relaxed it. r²SCAN at 500 eV (PAW, Γ point, dipole correction) then relaxed it for up to 12 steps, towards 0.12 eV/Å. Atoms tagged 0 stayed where the potentials put them, and those tagged 2 moved as one body. The undoped stacks' and crystalline oxides' values were calculated beforehand in the DFT code, with the same PAW files. A threshold shift is the vacuum step of a blank, which is the same stack with a layer of HfO₂, less this stack's. The blank's layer has as many cations as this one. What HSE06 adds to the blank is taken from a blank with eight. No cell was tested for whether bonds still join the silica to the hafnia.", "check_against_measurements": "At this dose the method failed its check. With La, Al and Y, mean shifts from the blank were 0.165 V off, where predicting no shift gives 0.166, though the three came out in the measured order. From the stack with no layer, which wasn't the check's zero, they were 0.05 V off. The measured values were interpolated or scaled from other doses, and the other elements and quantities are unchecked at this one. Measured with Al alone, in other stacks: +40 mV for each 10¹⁴/cm² (Suarez-Segovia et al., IEEE Electron Device Letters), and +0.12 V for 0.56 nm of its oxide (Zheng et al., IEEE Transactions on Electron Devices, 2022). No measured shift was compared for Ca.", "limits": "There is no silicon channel, gate metal or fixed charge, and the layer was put at the interface by hand. The potentials have no explicit long-range electrostatics. PET-MAD's energies favour large dipoles more than r²SCAN's do, so it probably exaggerates differences between layers. The slab's free faces can set its gap. The melt's height is fixed by an assumed volume for each oxide, which the added thickness mostly repeats.", "note": "This is one small glass. Its step scatters from glass to glass by 0.6 to 1.2 V, depending on the layer, so only the mean of many is a prediction. A state's shares are as the DFT code divides it among the atoms, and another division would give other shares.", "zero_of_the_shifts": "The blank only adds HfO₂ to HfO₂, which should shift nothing, yet its vacuum step lies 0.21 ± 0.05 V from that of the stack with no layer, for an unknown cause. So the zero of these shifts is unsure by about that much, and those from the blank were mostly more negative than the measured ones.", "threshold_shift_of_all_cells_V": {"mean": -0.305, "standard_error": 0.076, "cells": 128, "mean_from_the_stack_with_no_layer": -0.091}, "r2SCAN": {"vacuum_step_hafnia_less_silica_eV": -1.665, "slab_gap_eV": 3.718, "highest_filled_state_shares": {"O": 0.94, "Si": 0.03, "Hf": 0.01, "Al": 0.01, "Ca": 0.02}, "lowest_empty_state_shares": {"O": 0.4, "Si": 0.0, "Hf": 0.6, "Al": 0.0, "Ca": 0.0}, "threshold_shift_V": -0.22, "largest_force_left_eV_per_angstrom": 0.086, "dopants": {"Al": {"effective_coordination_number": 3.76, "oxygen_bond_angstrom": 1.763, "share_of_its_oxygens_on_Si": 0.29, "share_of_its_oxygens_on_Hf": 0.57}, "Ca": {"effective_coordination_number": 4.6, "oxygen_bond_angstrom": 2.338, "share_of_its_oxygens_on_Si": 0.8, "share_of_its_oxygens_on_Hf": 0.5}}, "Si_O_Si_bridges": 42, "oxygens_on_one_Si": 12, "O_O_bonds": 0}, "structure_from_the_learned_potentials": {"cell_angstrom": [10.5, 10.5, 28.0], "elements": "O O Si O Si Si Si O O O O Si O O O O O O O Si O Si O Si O Si Si O O Si O Si O O O O O Si O O Si O Si Si O O Si O O O O Si Si O O O Si O Si O O O O O O O O Si O Si Si O Hf O O Hf O Hf O O Hf O Hf O O O O O Hf Hf O O Hf O O O O Hf O O Hf O O O O O O O Hf Hf O O O O Hf O Hf O Hf Hf O O Hf Hf Hf O O Hf O O Hf O Hf O O O O Hf O Hf O O O O Al O O O Ca Al O Ca O", "tags": "011100011011011010010101011011011011110001000101111110110001100010011101221111111222212112211211212112111122122121222221122211212222211122112121111111111", "positions_angstrom": [[1.367, 3.552, 9.075], [0.32, 3.048, 11.524], [7.388, 4.365, 9.382], [2.207, 4.488, 12.806], [2.68, 0.043, 7.28], [1.785, 3.06, 7.579], [7.221, 2.867, 5.964], [5.875, 8.194, 14.564], [9.136, 8.525, 10.753], [1.906, 1.447, 7.512], [6.737, 8.171, 11.225], [6.615, 7.974, 15.985], [5.672, 4.278, 8.667], [1.935, 8.0, 15.177], [3.308, 6.475, 17.017], [3.459, 10.0, 8.626], [9.311, 8.54, 13.514], [0.466, 3.497, 6.654], [2.461, 7.602, 8.606], [9.63, 10.126, 13.422], [6.526, 1.433, 5.563], [2.992, 8.165, 12.016], [8.234, 2.994, 7.316], [7.616, 9.3, 10.56], [9.153, 5.465, 6.586], [2.578, 6.609, 15.486], [6.433, 3.926, 12.395], [6.089, 9.77, 6.797], [4.928, 4.464, 12.683], [4.915, 9.505, 14.083], [8.081, 5.749, 8.905], [0.162, 9.143, 10.966], [8.962, 3.594, 9.618], [5.876, 3.805, 6.177], [8.258, 0.524, 13.632], [1.377, 8.304, 11.709], [6.536, 6.449, 16.684], [0.033, 3.801, 10.068], [10.291, 7.312, 7.899], [7.688, 7.738, 7.374], [4.943, 3.433, 7.488], [7.571, 0.288, 11.21], [8.811, 6.591, 7.707], [9.366, 3.856, 6.434], [3.839, 0.305, 6.132], [3.791, 8.671, 10.726], [5.399, 0.698, 6.529], [0.022, 0.183, 14.646], [10.085, 5.085, 13.256], [7.537, 4.645, 13.366], [3.724, 5.899, 14.543], [0.705, 4.5, 12.22], [8.933, 4.431, 14.264], [5.242, 8.067, 8.587], [6.886, 4.458, 10.917], [3.389, 6.6, 12.077], [3.756, 8.474, 9.158], [8.5, 3.417, 5.044], [6.584, 8.789, 7.964], [3.618, 8.964, 13.272], [0.354, 5.291, 10.78], [1.533, 9.385, 6.984], [3.312, 3.668, 7.277], [7.314, 9.8, 9.013], [5.735, 10.437, 13.063], [0.505, 9.265, 9.376], [5.182, 1.82, 7.719], [7.02, 0.786, 12.633], [6.566, 2.341, 12.528], [3.595, 5.326, 13.023], [1.046, 8.33, 8.162], [10.382, 10.399, 11.959], [8.371, 9.584, 21.421], [4.873, 0.52, 22.948], [5.788, 8.72, 17.186], [1.413, 10.474, 17.648], [1.298, 9.311, 19.329], [4.903, 4.879, 17.184], [8.351, 9.29, 19.121], [4.881, 9.283, 19.336], [10.113, 2.652, 18.844], [10.118, 5.452, 21.14], [1.366, 4.333, 21.425], [3.121, 0.196, 21.137], [3.119, 5.444, 21.13], [10.088, 6.535, 17.399], [10.121, 0.202, 21.129], [6.774, 3.933, 17.355], [1.23, 5.254, 17.63], [6.62, 6.92, 22.522], [1.368, 0.518, 22.95], [1.363, 5.533, 15.649], [4.778, 0.027, 17.397], [1.366, 2.961, 22.899], [4.645, 3.507, 15.798], [10.105, 4.002, 17.373], [4.865, 2.962, 22.903], [8.392, 5.257, 17.477], [3.118, 2.918, 20.943], [8.05, 8.703, 16.189], [6.684, 2.499, 18.786], [8.367, 5.772, 22.956], [3.052, 9.3, 17.475], [1.338, 4.004, 19.352], [1.468, 6.792, 18.987], [1.354, 1.46, 19.024], [10.119, 8.175, 20.942], [6.619, 8.173, 20.938], [6.45, 7.791, 18.917], [10.12, 6.922, 22.527], [4.87, 5.771, 22.944], [4.888, 6.624, 18.977], [10.121, 2.926, 20.942], [8.412, 4.0, 19.295], [3.12, 6.917, 22.518], [3.12, 8.17, 20.934], [10.121, 1.669, 22.523], [6.621, 0.201, 21.131], [6.62, 1.667, 22.527], [3.123, 2.608, 18.909], [8.474, 1.448, 18.946], [8.371, 0.519, 22.949], [1.37, 9.584, 21.42], [3.12, 1.667, 22.527], [10.106, 7.909, 18.851], [4.827, 3.982, 19.092], [8.369, 8.214, 22.895], [3.225, 7.825, 18.82], [4.869, 8.212, 22.892], [8.372, 2.96, 22.897], [4.869, 4.329, 21.424], [6.62, 5.448, 21.133], [8.37, 4.336, 21.427], [3.083, 1.345, 17.123], [6.712, 0.859, 17.287], [8.181, 6.731, 18.915], [1.372, 8.212, 22.893], [4.871, 9.583, 21.421], [4.863, 1.484, 18.94], [8.524, 10.44, 17.427], [1.372, 5.771, 22.951], [10.319, 9.226, 17.3], [6.615, 2.922, 20.946], [9.304, 2.949, 14.678], [0.041, 1.844, 15.237], [1.628, 2.469, 15.121], [2.844, 3.905, 17.364], [4.615, 10.374, 15.397], [8.216, 6.978, 12.26], [3.073, 2.748, 15.933], [8.742, 5.502, 15.444], [10.229, 7.63, 15.336], [10.171, 1.281, 17.01]]}, "structure_after_r2SCAN": {"cell_angstrom": [10.5, 10.5, 28.0], "elements": "O O Si O Si Si Si O O O O Si O O O O O O O Si O Si O Si O Si Si O O Si O Si O O O O O Si O O Si O Si Si O O Si O O O O Si Si O O O Si O Si O O O O O O O O Si O Si Si O Hf O O Hf O Hf O O Hf O Hf O O O O O Hf Hf O O Hf O O O O Hf O O Hf O O O O O O O Hf Hf O O O O Hf O Hf O Hf Hf O O Hf Hf Hf O O Hf O O Hf O Hf O O O O Hf O Hf O O O O Al O O O Ca Al O Ca O", "tags": "011100011011011010010101011011011011110001000101111110110001100010011101221111111222212112211211212112111122122121222221122211212222211122112121111111111", "positions_angstrom": [[1.367, 3.552, 9.075], [0.281, 2.938, 11.495], [7.374, 4.358, 9.38], [2.117, 4.376, 12.836], [2.68, 0.043, 7.28], [1.785, 3.06, 7.579], [7.221, 2.867, 5.964], [5.647, 8.089, 14.636], [9.084, 8.516, 10.709], [1.906, 1.447, 7.512], [6.702, 8.069, 11.164], [6.357, 7.822, 16.06], [5.672, 4.278, 8.667], [1.668, 7.84, 15.264], [3.127, 6.346, 17.061], [3.459, 10.0, 8.626], [9.175, 8.41, 13.504], [0.466, 3.497, 6.654], [2.461, 7.602, 8.606], [9.487, 10.0, 13.449], [6.526, 1.433, 5.563], [2.898, 8.095, 11.994], [8.234, 2.994, 7.316], [7.549, 9.254, 10.554], [9.153, 5.465, 6.586], [2.356, 6.464, 15.556], [6.329, 3.866, 12.387], [6.089, 9.77, 6.797], [4.841, 4.458, 12.68], [4.729, 9.409, 14.14], [8.081, 5.749, 8.905], [0.101, 9.122, 10.956], [8.946, 3.585, 9.611], [5.876, 3.805, 6.177], [8.111, 0.398, 13.637], [1.294, 8.253, 11.68], [6.298, 6.293, 16.742], [0.015, 3.758, 10.072], [10.291, 7.312, 7.899], [7.688, 7.738, 7.374], [4.943, 3.433, 7.488], [7.38, 0.208, 11.246], [8.811, 6.591, 7.707], [9.366, 3.856, 6.434], [3.839, 0.305, 6.132], [3.746, 8.62, 10.737], [5.399, 0.698, 6.529], [-0.175, 0.037, 14.723], [9.987, 4.878, 13.342], [7.43, 4.565, 13.368], [3.512, 5.844, 14.558], [0.608, 4.357, 12.276], [8.771, 4.291, 14.318], [5.242, 8.067, 8.587], [6.857, 4.401, 10.922], [3.258, 6.523, 12.065], [3.756, 8.474, 9.158], [8.5, 3.417, 5.044], [6.584, 8.789, 7.964], [3.454, 8.872, 13.294], [0.268, 5.218, 10.87], [1.533, 9.385, 6.984], [3.312, 3.668, 7.277], [7.314, 9.8, 9.013], [5.574, 10.376, 13.165], [0.505, 9.265, 9.376], [5.182, 1.82, 7.719], [6.854, 0.708, 12.676], [6.416, 2.274, 12.543], [3.471, 5.268, 13.04], [1.046, 8.33, 8.162], [10.278, 10.323, 12.012], [8.07, 9.296, 21.529], [4.572, 0.232, 23.057], [5.531, 8.55, 17.277], [1.132, 10.269, 17.752], [1.009, 9.073, 19.426], [4.622, 4.717, 17.32], [8.047, 9.048, 19.22], [4.595, 9.026, 19.444], [9.817, 2.434, 18.947], [9.817, 5.164, 21.248], [1.065, 4.045, 21.533], [2.82, -0.092, 21.245], [2.818, 5.156, 21.239], [9.808, 6.349, 17.486], [9.82, -0.086, 21.237], [6.475, 3.763, 17.48], [0.923, 5.038, 17.708], [6.319, 6.632, 22.63], [1.067, 0.23, 23.058], [1.174, 5.354, 15.753], [4.497, -0.155, 17.459], [1.065, 2.672, 23.008], [4.33, 3.416, 15.87], [9.804, 3.802, 17.471], [4.564, 2.674, 23.012], [8.109, 5.056, 17.54], [2.817, 2.63, 21.051], [7.79, 8.555, 16.257], [6.393, 2.289, 18.892], [8.066, 5.484, 23.064], [2.78, 9.128, 17.592], [1.023, 3.77, 19.448], [1.214, 6.568, 19.046], [1.065, 1.232, 19.127], [9.818, 7.887, 21.051], [6.318, 7.885, 21.047], [6.19, 7.579, 19.009], [9.819, 6.634, 22.636], [4.569, 5.483, 23.053], [4.635, 6.391, 19.048], [9.82, 2.638, 21.05], [8.118, 3.752, 19.393], [2.82, 6.629, 22.626], [2.819, 7.882, 21.042], [9.82, 1.38, 22.631], [6.32, -0.087, 21.24], [6.32, 1.378, 22.635], [2.84, 2.391, 19.012], [8.187, 1.212, 19.073], [8.07, 0.231, 23.057], [1.069, 9.296, 21.529], [2.819, 1.379, 22.636], [9.834, 7.695, 18.947], [4.546, 3.742, 19.236], [8.068, 7.926, 23.003], [2.971, 7.614, 18.903], [4.568, 7.924, 23.001], [8.071, 2.672, 23.005], [4.568, 4.041, 21.532], [6.32, 5.16, 21.241], [8.069, 4.048, 21.535], [2.792, 1.183, 17.195], [6.434, 0.693, 17.385], [7.899, 6.488, 19.011], [1.071, 7.924, 23.002], [4.57, 9.295, 21.529], [4.566, 1.256, 19.031], [8.232, 10.251, 17.55], [1.071, 5.483, 23.059], [10.03, 9.041, 17.417], [6.314, 2.634, 21.054], [9.03, 2.79, 14.751], [-0.241, 1.69, 15.336], [1.313, 2.385, 15.26], [2.589, 3.746, 17.512], [4.368, 10.242, 15.466], [8.202, 6.85, 12.126], [2.783, 2.625, 16.033], [8.546, 5.34, 15.514], [9.964, 7.504, 15.421], [9.868, 1.098, 17.1]]}, "run_times": ["melt and quench of 2 cells with the learned potential PET-MAD, 64 runs (153 atoms): 3,004 to 7,152 s each on 4 vCPUs (AMD EPYC).", "r²SCAN relaxation, 128 runs (153 atoms): 80 to 699 s each on 16 vCPUs (AMD EPYC, Intel Xeon).", "HSE06 single point, 4 runs (153 atoms): 375 to 753 s each on 16 vCPUs (AMD EPYC, Intel Xeon)."]}